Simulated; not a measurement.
{"formula": "LaSiBr", "space_group": "P-3m1", "property": "relaxed structure and formation energy", "method": {"name": "r²SCAN+rVV10", "program": "dft", "known_error": "On layered crystals in our tests, it missed measured formation enthalpies by 0.08 eV per atom and volumes by 1.9% on average. Its competing phases and elements may have used any of our builds. Put on one zero, their energies agreed within 0.13 meV per atom in nine of ten, but about one magnetic run in fifty ended in another state."}, "notes": ["The hull is built from a list of measured and predicted phases of these elements, in the same method. Most of those were relaxed by a learned potential and then loosely by DFT, which in a few left the potential's cell as it was.", "The states at the Fermi level are averaged over about 0.1 eV.", "The formation energy is relative to double hcp La, diamond Si and solid Br₂.", "Our list of phases has no other structure of this formula, so none was compared."], "caution": "Some of these results are doubtful; see the notes after them.", "structure": {"cell": {"a": 4.153, "c": 11.05}, "sites": [["La", "2c", 0, 0, 0.1877], ["Si", "2d", "1/3", "2/3", 0.0065], ["Br", "2d", "1/3", "2/3", 0.638]], "relaxed_in": "r²SCAN+rVV10", "before_relaxation": {"source": "a calculated one, made by putting other elements into a structure from the Materials Project or the Crystallography Open Database and relaxing it with the learned potential PET-OMat", "space_group": "P-3m1", "cell": {"a": 4.164, "c": 12.475}, "sites": [["La", "2c", 0, 0, 0.1661], ["Si", "2d", "1/3", "2/3", 0.0051], ["Br", "2d", "1/3", "2/3", 0.6793]]}}, "values": {"formation_energy_eV_per_atom": -1.488, "energy_above_hull_meV_per_atom": 0, "cohesive_energy_eV_per_atom": 5.0, "band_gap_eV": 0.0, "states_at_fermi_level_per_eV_per_atom": 0.28, "unenhanced_sommerfeld_coefficient_mJ_per_K2_per_mol_of_atoms": 0.66, "density_g_per_cm3": 4.97, "volume_Å3_per_atom": 27.52, "magnetic_order": "none", "dimensions_of_bonding": 2, "is_polar": false, "nearest_neighbours_Å": {"Si–Si": 2.4, "La–Br": 3.08}, "neighbours": {"La": "3 Br at 3.08 Å and 6 Si (3 at 3.12 and 3 at 3.22 Å)", "Si": "3 Si at 2.40 Å and 6 La (3 at 3.12 and 3 at 3.22 Å)", "Br": "3 La at 3.08 Å [BrLa₃ trigonal pyramid]"}, "lowest_mixture_of_other_formulas": [{"formula": "La6Si7Br3", "space_group": "Pmmn", "share_of_atoms": 0.593, "formation_energy_eV_per_atom": -1.219, "structure_is_from": "the Materials Project"}, {"formula": "LaBr3", "space_group": "P6_3/m", "share_of_atoms": 0.296, "formation_energy_eV_per_atom": -2.301, "structure_is_from": "the Materials Project"}, {"formula": "LaSi2", "space_group": "I4_1/amd", "share_of_atoms": 0.111, "formation_energy_eV_per_atom": -0.727, "structure_is_from": "the Materials Project"}], "energy_above_that_mixture_meV_per_atom": -3}, "notes_on_the_results": {"notes": ["DFT reaches this structure both by itself and after a learned potential has taken the relaxation's first steps. No distortion of lower symmetry was looked for, except any that an order of spins or orbitals brings, so the crystal may be unstable against one.", "The crystal's relaxation moved far from the starting structure.", "Through its 3 Br, La shares corners with 6 La (La–Br–La 85°). That count leaves out Si.", "The strongest bonds, judged by their lengths, form layers, and the shortest contact between those is Br–Br at 3.88 Å.", "No lower state came from starting with parallel spins.", "Its electrons could fill whole bands, but these overlap the next by at least 1.17 eV."]}, "run_times": {"relaxation_and_ground_state": ["r²SCAN+rVV10 single point, 5 runs (6 atoms): from 6 s (243 k-points, spin-polarised, light settings) to 11 s (72 k-points, spin-polarised) on 4 vCPUs (Intel Xeon), summing to 39 s.", "r²SCAN+rVV10 relaxation, 4 runs (6 atoms): from 4 s (144 k-points, 2 steps) to 20 s (144 k-points, 7 steps) on 4 vCPUs (Intel Xeon), summing to 50 s.", "r²SCAN+rVV10 single point with band energies (6 atoms, 400 k-points, bands at 166 k-points): 56 s on 4 vCPUs (AMD EPYC 7R43).", "Together these used 9.7 vCPU-minutes."]}}